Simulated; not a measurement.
{"series": "A metal's adatom takes a ligand from the terrace and desorbs (the metal and its face: Ir on Ir(111); the element that it takes: O; its other ligands, which are O atoms: 0; the atoms of that element on the cell's terrace: 1)", "what_changes": "the atoms of that element that it already has", "about": "These values are gathered from the members' own records, and the series may have further members that aren't given here. A pair of members is compared in the methods that have both. The methods disagree on it if two put it in opposite orders, each by more than any stated margin, and it's otherwise too close to tell if one is within that margin. Signs are counted likewise. A percentage is null where the mean size is within the margin. Agreement between methods doesn't show that they're right.", "quantities": [{"quantity": "the barrier to the ligand's uptake, from the lowest earlier minimum, in eV", "methods_and_checks": ["Plane-wave PAW DFT on slabs in the DFT code, with no zero-point terms. A learned potential proposed the structures, r²SCAN+rVV10 converged them, and any other method is a single point on those. This sort of step hasn't been checked against measurements. In a related check of 14 measured bonds of H, O, Cl and I atoms to metals, r²SCAN+rVV10 overbound by a mean 12% (28% in the four with a halogen), where RPBE erred by 5%. RPBE has no dispersion term, so can put a state that dispersion binds, as it does a large adsorbed molecule, far too high. The methods' agreement is therefore also counted without it. Each member's path starts from just one arrangement. So a difference of several tenths of an eV, or as much as a barrier itself, may only reflect the side from which the ligand comes, or a missed path."], "members": [{"member": "0", "note": "Its own record lists a doubt. The barrier counts from before a move of 1.3 Å to the path's start, whose own saddle wasn't located. Its path ends 1.14 eV above the lowest adsorbed product found. ", "r²SCAN+rVV10": 0.66, "rev-vdW-DF2": 0.56, "RPBE": 0.56}, {"member": "1", "note": "Its own record lists a doubt. The barrier counts from before a move of 3.1 Å to the path's start, whose own saddle wasn't located. Its path ends 0.32 eV above the lowest adsorbed product found. ", "r²SCAN+rVV10": 1.11, "rev-vdW-DF2": 0.97, "RPBE": 0.98}, {"member": "2", "note": "Its own record lists a doubt. The barrier counts from before a move of 2.8 Å to the path's start, whose own saddle wasn't located. Its path ends 0.20 eV above the lowest adsorbed product found. ", "r²SCAN+rVV10": 1.09, "rev-vdW-DF2": 1.01, "RPBE": 1.04}], "agreement": {"margin": 0.03, "all methods but RPBE": {"on_each_member's_sign": {"agree": 3, "disagree": 0}, "on_each_pair's_order": {"agree": 2, "disagree": 0, "too_close_to_tell": 1}}, "all methods": {"on_each_member's_sign": {"agree": 3, "disagree": 0}, "on_each_pair's_order": {"agree": 2, "disagree": 0, "too_close_to_tell": 1}}, "rev-vdW-DF2 against r²SCAN+rVV10": {"on_each_member's_sign": {"agree": 3, "disagree": 0}, "on_each_pair's_order": {"agree": 2, "disagree": 0, "too_close_to_tell": 1}, "mean_difference": -0.107, "mean_absolute_difference_as_percent_of_the_mean_size": 11.2, "mean_absolute_difference_in_changes_between_members_as_percent_of_their_mean_size": 13.3}, "RPBE against r²SCAN+rVV10": {"on_each_member's_sign": {"agree": 3, "disagree": 0}, "on_each_pair's_order": {"agree": 2, "disagree": 0, "too_close_to_tell": 1}, "mean_difference": -0.0933, "mean_absolute_difference_as_percent_of_the_mean_size": 9.8, "mean_absolute_difference_in_changes_between_members_as_percent_of_their_mean_size": 17.8}}}, {"quantity": "the reaction energy of the ligand's uptake, to the lowest adsorbed product found, in eV", "methods_and_checks": ["Plane-wave PAW DFT on slabs in the DFT code, with no zero-point terms. A learned potential proposed the structures, r²SCAN+rVV10 converged them, and any other method is a single point on those. This sort of step hasn't been checked against measurements. In a related check of 14 measured bonds of H, O, Cl and I atoms to metals, r²SCAN+rVV10 overbound by a mean 12% (28% in the four with a halogen), where RPBE erred by 5%. RPBE has no dispersion term, so can put a state that dispersion binds, as it does a large adsorbed molecule, far too high. The methods' agreement is therefore also counted without it."], "members": [{"member": "0", "note": "Its own record lists a doubt.", "r²SCAN+rVV10": -1.18, "rev-vdW-DF2": -1.21, "RPBE": -1.5}, {"member": "1", "note": "Its own record lists a doubt.", "r²SCAN+rVV10": 0.33, "rev-vdW-DF2": 0.24, "RPBE": 0.16}, {"member": "2", "note": "Its own record lists a doubt.", "r²SCAN+rVV10": 0.77, "rev-vdW-DF2": 0.69, "RPBE": 0.59}], "agreement": {"margin": 0.03, "all methods but RPBE": {"on_each_member's_sign": {"agree": 3, "disagree": 0}, "on_each_pair's_order": {"agree": 3, "disagree": 0}}, "all methods": {"on_each_member's_sign": {"agree": 3, "disagree": 0}, "on_each_pair's_order": {"agree": 3, "disagree": 0}}, "rev-vdW-DF2 against r²SCAN+rVV10": {"on_each_member's_sign": {"agree": 3, "disagree": 0}, "on_each_pair's_order": {"agree": 3, "disagree": 0}, "mean_difference": -0.0667, "mean_absolute_difference_as_percent_of_the_mean_size": 8.8, "mean_absolute_difference_in_changes_between_members_as_percent_of_their_mean_size": 3.1}, "RPBE against r²SCAN+rVV10": {"on_each_member's_sign": {"agree": 3, "disagree": 0}, "on_each_pair's_order": {"agree": 3, "disagree": 0}, "mean_difference": -0.223, "mean_absolute_difference_as_percent_of_the_mean_size": 29.4, "mean_absolute_difference_in_changes_between_members_as_percent_of_their_mean_size": 7.7}}}, {"quantity": "the desorption energy of the lowest adsorbed product found, in eV", "methods_and_checks": ["Plane-wave PAW DFT on slabs in the DFT code, with no zero-point terms. A learned potential proposed the structures, r²SCAN+rVV10 converged them, and any other method is a single point on those. This sort of step hasn't been checked against measurements. In a related check of 14 measured bonds of H, O, Cl and I atoms to metals, r²SCAN+rVV10 overbound by a mean 12% (28% in the four with a halogen), where RPBE erred by 5%. RPBE has no dispersion term, so can put a state that dispersion binds, as it does a large adsorbed molecule, far too high. The methods' agreement is therefore also counted without it."], "members": [{"member": "0", "note": "Its own record lists a doubt.", "r²SCAN+rVV10": 6.0, "rev-vdW-DF2": 5.99, "RPBE": 5.0}, {"member": "1", "note": "Its own record lists a doubt.", "r²SCAN+rVV10": 4.4, "rev-vdW-DF2": 3.99, "RPBE": 2.93}, {"member": "2", "note": "Its own record lists a doubt.", "r²SCAN+rVV10": 3.39, "rev-vdW-DF2": 2.98, "RPBE": 1.74}], "agreement": {"margin": 0.03, "all methods but RPBE": {"on_each_member's_sign": {"agree": 3, "disagree": 0}, "on_each_pair's_order": {"agree": 3, "disagree": 0}}, "all methods": {"on_each_member's_sign": {"agree": 3, "disagree": 0}, "on_each_pair's_order": {"agree": 3, "disagree": 0}}, "rev-vdW-DF2 against r²SCAN+rVV10": {"on_each_member's_sign": {"agree": 3, "disagree": 0}, "on_each_pair's_order": {"agree": 3, "disagree": 0}, "mean_difference": -0.277, "mean_absolute_difference_as_percent_of_the_mean_size": 6.0, "mean_absolute_difference_in_changes_between_members_as_percent_of_their_mean_size": 15.3}, "RPBE against r²SCAN+rVV10": {"on_each_member's_sign": {"agree": 3, "disagree": 0}, "on_each_pair's_order": {"agree": 3, "disagree": 0}, "mean_difference": -1.37, "mean_absolute_difference_as_percent_of_the_mean_size": 29.9, "mean_absolute_difference_in_changes_between_members_as_percent_of_their_mean_size": 24.9}}}, {"quantity": "the reaction energy, to the product in the gas, in eV", "methods_and_checks": ["Plane-wave PAW DFT on slabs in the DFT code, with no zero-point terms. A learned potential proposed the structures, r²SCAN+rVV10 converged them, and any other method is a single point on those. This sort of step hasn't been checked against measurements. In a related check of 14 measured bonds of H, O, Cl and I atoms to metals, r²SCAN+rVV10 overbound by a mean 12% (28% in the four with a halogen), where RPBE erred by 5%. RPBE has no dispersion term, so can put a state that dispersion binds, as it does a large adsorbed molecule, far too high. The methods' agreement is therefore also counted without it."], "members": [{"member": "0", "note": "Its own record lists a doubt.", "r²SCAN+rVV10": 4.81, "rev-vdW-DF2": 4.78, "RPBE": 3.5}, {"member": "1", "note": "Its own record lists a doubt.", "r²SCAN+rVV10": 4.73, "rev-vdW-DF2": 4.23, "RPBE": 3.09}, {"member": "2", "note": "Its own record lists a doubt.", "r²SCAN+rVV10": 4.15, "rev-vdW-DF2": 3.66, "RPBE": 2.33}], "agreement": {"margin": 0.03, "all methods but RPBE": {"on_each_member's_sign": {"agree": 3, "disagree": 0}, "on_each_pair's_order": {"agree": 3, "disagree": 0}}, "all methods": {"on_each_member's_sign": {"agree": 3, "disagree": 0}, "on_each_pair's_order": {"agree": 3, "disagree": 0}}, "rev-vdW-DF2 against r²SCAN+rVV10": {"on_each_member's_sign": {"agree": 3, "disagree": 0}, "on_each_pair's_order": {"agree": 3, "disagree": 0}, "mean_difference": -0.34, "mean_absolute_difference_as_percent_of_the_mean_size": 7.5, "mean_absolute_difference_in_changes_between_members_as_percent_of_their_mean_size": 71.2}, "RPBE against r²SCAN+rVV10": {"on_each_member's_sign": {"agree": 3, "disagree": 0}, "on_each_pair's_order": {"agree": 3, "disagree": 0}, "mean_difference": -1.59, "mean_absolute_difference_as_percent_of_the_mean_size": 34.8, "mean_absolute_difference_in_changes_between_members_as_percent_of_their_mean_size": 77.3}}}]}